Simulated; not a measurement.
{"layers_of": "H", "formula": "H", "series": "Only the coverage changes.", "face": "CoSi₂(110)", "about": "Part of a network of reactions for the thermal atomic layer deposition of CoSi2 on itself. The slab was cut from the crystal at rev-vdW-DF2's lattice (a = 5.349 Å), and is 7.6 Å thick, with its lowest 60% of atoms held and Co and Si outermost. In rev-vdW-DF2 its surface energy is 16% above that of the lowest face that was tried, (111), at chemical potentials midway between those of the film's equilibria with its two neighbouring solids. In rev-vdW-DF2's tests of this slab with Cl, CO and an adatom, a finer k-mesh than the energies' moved an energy of adsorption by up to 0.03 eV (1.8%), a wider cell (where the site was the same) by 0.02 eV (1.3%), and more held layers by 0.03 eV (1.8%), where the percentages are of those energies' mean size.", "method": "Plane-wave PAW DFT in our DFT code. rev-vdW-DF2 made the structures and vibrations, from starts that learned potentials proposed, and r²SCAN+rVV10, optB88-vdW and RPBE are single points on those structures. optB88-vdW is close kin to rev-vdW-DF2, so their agreement shows little. RPBE has no dispersion, so it binds large fragments too weakly, to the slab and to each other. A star marks what is adsorbed. Energies are electronic, with no zero-point energy unless they say so. PET-MAD ran with D3 dispersion. The slab is Co30Si60, with its lowest 54 atoms held, in a cell of 1.21 nm² by 22.5 Å, with a dipole correction. Its k-mesh is 2×2 shifted for structures and 3×3 shifted for energies, which are extrapolated from a Gaussian smearing of 0.2 eV. Each energy had a search for lower electronic states. rev-vdW-DF2's also tested for a magnet, and the other methods have spin only where it found one. Each layer is the lowest that was found with every copy whole and touching the slab, and with no atom of the slab over about 1.8 Å from its site. It has to repeat with the cell, so an order that doesn't fit is missed. Copies may not come within bonding distance, of about 1.25 single bonds, except by metal, Si or B atoms, or as bare P. Nothing here tests a layer against breaking up, or against a compound of the film.", "known_errors": ["Against 9 binding energies of H, O and small molecules on Ru, Rh and Ir, derived from measurements, the mean absolute error was 0.33 eV (29% of the mean size) in rev-vdW-DF2, 0.49 (43%) in r²SCAN+rVV10, 0.33 (29%) in optB88-vdW and 0.29 (25%) in RPBE. In rev-vdW-DF2, all of them were too strong. RPBE's error is mostly that of NH₃ and two alkanes, which it binds too weakly or not at all. In rev-vdW-DF2, 7 differences between them of over 0.2 eV (0.61 on average) were 25% off, and 100% had the right sign. So rev-vdW-DF2 missed our pass mark (0.2 eV and 25%, with differences under 50% off and 85% right in sign). Trends between faces are barely tested. No measured case had a halogen, a precursor or a large ligand, or was on Mo or a compound.", "Against the 7 densest layers seen in vacuum on Ru and Rh, the mean absolute error was 0.10 of a layer (17% of the mean size) in rev-vdW-DF2, 0.14 (23%) in r²SCAN+rVV10, 0.10 (17%) in optB88-vdW and 0.08 (14%) in RPBE. Ours end where one more molecule binds by under 30 kT, partly at assumed temperatures, and Cl's and Br's were 56% and 31% too dense in rev-vdW-DF2, though slow sticking may limit the measured ones. Against 2 measured falls of binding with coverage on Ru, the mean absolute error was 0.18 eV (41% of the mean size) in rev-vdW-DF2, 0.15 (34%) in r²SCAN+rVV10, 0.18 (40%) in optB88-vdW and 0.07 (16%) in RPBE. So rev-vdW-DF2 met our pass mark (20% in the layers, and 0.2 eV and 50% in the falls). No measured case was of a large ligand, or on Mo or a compound.", "For 42 random fragments and faces, a search twice as long from another seed differed by 0.010 eV a copy on average over 216 counts (4% of their mean change with coverage), and 0.24 at worst, where no atom of the slab had moved by over 0.8 Å. Where one had, it was 0.037 eV a copy on average over 69 counts (11% of their mean change with coverage), and 0.23 at worst.", "In 54 random cases with no spin in the narrower cells, VASP's r²SCAN+rVV10 gave the changes in a copy's mean energy with coverage within 0.011 eV of this program's on average (2.4% of their mean size), and 0.05 eV at worst."], "search": "At each count the learned potential PET-MAD began 64 to 96 relaxations, of ordered and random arrangements and of changes to the lowest. Another learned potential also ranked the lowest, with short anneals. DFT relaxed up to 4 of each count, and a lower one may exist.", "reaction": "½ H2(g) → H*", "how_to_read": "A further copy's energy is the mean for those added since the row before. Structures have z from the clean slab's highest atom. Only the last listed copy vibrates, with everything else still, and it needn't be a typical one.", "clean_face_in_rev-vdW-DF2": {"sides_Å": [[11.35, 0.0], [-3.78, 10.7]], "repeats_of_its_smallest_cell": 6, "work_function_eV": 5.09, "highest_atoms_Å": "Co 0.63 6.24 -1.92; Co 5.67 8.02 -1.92; Co 1.89 2.67 -1.93; Co 6.94 4.46 -1.93; Co -0.63 9.81 -1.93; Co 8.20 0.89 -1.92; Si 1.27 8.47 -1.87; Si 6.31 10.26 -1.87; Si 2.53 4.91 -1.87; Si 7.57 6.69 -1.87; Si 3.79 1.34 -1.87; Si 8.84 3.12 -1.87; Si -1.27 7.58 -1.87; Si 3.77 9.36 -1.87; Si -0.01 4.01 -1.87; Si 5.03 5.79 -1.87; Si 1.25 0.44 -1.87; Si 6.29 2.23 -1.87; Co -2.52 7.13 0.00; Co 2.52 8.92 0.00; Co -1.26 3.57 0.00; Co 3.78 5.35 0.00; Co 0.00 0.00 0.00; Co 5.04 1.78 0.00; Si -0.63 5.80 -0.04; Si 4.41 7.58 -0.04; Si 0.64 2.23 -0.03; Si 5.68 4.01 -0.04; Si -1.88 9.37 -0.03; Si 6.94 0.45 -0.04; Si 1.89 6.68 -0.04; Si 6.93 8.47 -0.04; Si 3.15 3.12 -0.03; Si 8.19 4.90 -0.03; Si 0.62 10.25 -0.03; Si 9.45 1.33 -0.04"}, "layers": [{"copies": 1, "per_nm²": 0.8, "each_further_copy_eV": {"rev-vdW-DF2": -0.26, "r²SCAN+rVV10": -0.41, "optB88-vdW": -0.23, "RPBE": -0.14, "range": "0.27 eV, 104% of their mean size (0.18 eV without RPBE)", "signs": "agree"}, "in_rev-vdW-DF2": {"copies_by_their_bonds": {"H to 1 Co and 1 Si": 1}, "bonds_to_the_slab_Å": {"H–Co": "1.64", "H–Si": "1.67"}, "mean_bader_charge_e": -0.48, "work_function_eV": 5.06, "largest_move_of_a_slab_atom_Å": 0.14, "the_last_copy's_wavenumbers_cm-1": "475 1079 1383", "structure_Å": "H 1.51 7.93 1.00"}}, {"copies": 3, "per_nm²": 2.5, "each_further_copy_eV": {"rev-vdW-DF2": -0.27, "r²SCAN+rVV10": -0.39, "optB88-vdW": -0.24, "RPBE": -0.17, "range": "0.22 eV, 82% of their mean size (0.15 eV without RPBE)", "signs": "agree"}, "mean_of_all_copies_eV": {"rev-vdW-DF2": -0.27, "r²SCAN+rVV10": -0.39, "optB88-vdW": -0.24, "RPBE": -0.16}, "in_rev-vdW-DF2": {"copies_by_their_bonds": {"H to 1 Co and 1 Si": 3}, "bonds_to_the_slab_Å": {"H–Co": "1.65 to 1.67", "H–Si": "1.65 to 1.67"}, "to_the_nearest_other_copy_Å": "2.50 to 3.15", "mean_bader_charge_e": -0.49, "work_function_eV": 5.04, "largest_move_of_a_slab_atom_Å": 0.13, "the_last_copy's_wavenumbers_cm-1": "483 1070 1376", "structure_Å": "H 4.96 -1.57 1.07; H 4.15 0.79 1.08; H -1.13 6.98 1.00"}}, {"copies": 6, "per_nm²": 4.9, "each_further_copy_eV": {"rev-vdW-DF2": -0.36, "r²SCAN+rVV10": -0.52, "optB88-vdW": -0.31, "RPBE": -0.25, "range": "0.27 eV, 75% of their mean size (0.21 eV without RPBE)", "signs": "agree"}, "mean_of_all_copies_eV": {"rev-vdW-DF2": -0.31, "r²SCAN+rVV10": -0.46, "optB88-vdW": -0.28, "RPBE": -0.21}, "in_rev-vdW-DF2": {"copies_by_their_bonds": {"H to 1 Co and 1 Si": 6}, "bonds_to_the_slab_Å": {"H–Co": "1.64 to 1.65", "H–Si": "1.68 to 1.69"}, "to_the_nearest_other_copy_Å": "2.45 to 2.52", "mean_bader_charge_e": -0.46, "work_function_eV": 4.97, "largest_move_of_a_slab_atom_Å": 0.2, "the_last_copy's_wavenumbers_cm-1": "558 979 1466", "structure_Å": "H 5.02 5.09 1.08; H 2.56 5.63 1.08; H 1.29 9.18 1.08; H 5.83 2.78 1.09; H 3.75 8.63 1.09; H 4.26 0.79 1.09"}}, {"copies": 9, "per_nm²": 7.4, "each_further_copy_eV": {"rev-vdW-DF2": -0.31, "r²SCAN+rVV10": -0.44, "optB88-vdW": -0.27, "RPBE": -0.18, "range": "0.26 eV, 87% of their mean size (0.17 eV without RPBE)", "signs": "agree"}, "mean_of_all_copies_eV": {"rev-vdW-DF2": -0.31, "r²SCAN+rVV10": -0.45, "optB88-vdW": -0.27, "RPBE": -0.2}, "in_rev-vdW-DF2": {"copies_by_their_bonds": {"H to 1 Co and 1 Si": 9}, "bonds_to_the_slab_Å": {"H–Co": "1.64 to 1.66", "H–Si": "1.67 to 1.69"}, "to_the_nearest_other_copy_Å": "2.43 to 2.55", "mean_bader_charge_e": -0.47, "work_function_eV": 4.97, "largest_move_of_a_slab_atom_Å": 0.1, "the_last_copy's_wavenumbers_cm-1": "546 1048 1425", "structure_Å": "H 2.56 5.64 1.13; H -1.67 8.15 1.07; H 1.23 -0.27 1.12; H 1.66 7.93 1.05; H 5.00 5.08 1.11; H 4.22 0.80 1.10; H 5.82 2.79 1.10; H 6.34 10.97 1.12; H 9.23 2.54 1.07"}}, {"copies": 12, "per_nm²": 9.9, "each_further_copy_eV": {"rev-vdW-DF2": -0.33, "r²SCAN+rVV10": -0.48, "optB88-vdW": -0.29, "RPBE": -0.23, "range": "0.25 eV, 75% of their mean size (0.19 eV without RPBE)", "signs": "agree"}, "mean_of_all_copies_eV": {"rev-vdW-DF2": -0.32, "r²SCAN+rVV10": -0.46, "optB88-vdW": -0.28, "RPBE": -0.21}, "in_rev-vdW-DF2": {"copies_by_their_bonds": {"H to 1 Co and 1 Si": 12}, "bonds_to_the_slab_Å": {"H–Co": "1.63 to 1.64", "H–Si": "1.69 to 1.70"}, "to_the_nearest_other_copy_Å": "2.43 to 2.48", "mean_bader_charge_e": -0.45, "work_function_eV": 4.88, "largest_move_of_a_slab_atom_Å": 0.14, "the_last_copy's_wavenumbers_cm-1": "503 928 1458", "structure_Å": "H -1.77 8.13 1.12; H 3.74 8.66 1.11; H 8.88 3.84 1.10; H 8.07 6.13 1.12; H 4.98 5.07 1.10; H 4.29 0.78 1.12; H 5.80 2.78 1.12; H 1.32 9.19 1.10; H -0.04 3.31 1.11; H 2.56 5.61 1.11; H 1.20 -0.28 1.10; H 6.35 10.96 1.11"}}, {"copies": 15, "per_nm²": 12.4, "each_further_copy_eV": {"rev-vdW-DF2": -0.23, "r²SCAN+rVV10": -0.38, "optB88-vdW": -0.21, "RPBE": -0.1, "range": "0.28 eV, 122% of their mean size (0.17 eV without RPBE)", "signs": "agree"}, "mean_of_all_copies_eV": {"rev-vdW-DF2": -0.3, "r²SCAN+rVV10": -0.44, "optB88-vdW": -0.26, "RPBE": -0.18}, "in_rev-vdW-DF2": {"copies_by_their_bonds": {"H to 1 Co and 1 Si": 12, "H to 1 Si": 3}, "bonds_to_the_slab_Å": {"H–Co": "1.63 to 1.67", "H–Si": "1.51 to 1.71"}, "to_the_nearest_other_copy_Å": "2.31 to 2.69", "mean_bader_charge_e": -0.48, "work_function_eV": 4.86, "largest_move_of_a_slab_atom_Å": 0.17, "the_last_copy_is_bonded": "H to 1 Si", "the_last_copy's_wavenumbers_cm-1": "550 588 1964", "structure_Å": "H -1.77 8.08 1.10; H 3.38 9.88 1.01; H 8.87 3.83 1.03; H 8.04 6.15 1.06; H 4.60 6.32 1.06; H 3.80 2.03 1.09; H 6.22 1.46 1.07; H 1.23 9.04 1.03; H -0.03 3.33 1.05; H 2.99 4.36 1.08; H 0.81 0.99 1.07; H 6.80 9.73 1.07; H 0.08 6.13 1.33; H 8.88 1.07 1.38; H 6.24 4.17 1.38"}}, {"copies": 18, "per_nm²": 14.8, "each_further_copy_eV": {"rev-vdW-DF2": -0.07, "r²SCAN+rVV10": -0.15, "optB88-vdW": -0.05, "RPBE": 0.05, "range": "0.20 eV, of values near zero (0.10 eV without RPBE)", "signs": "differ, but only by RPBE's"}, "mean_of_all_copies_eV": {"rev-vdW-DF2": -0.26, "r²SCAN+rVV10": -0.39, "optB88-vdW": -0.23, "RPBE": -0.15}, "in_rev-vdW-DF2": {"copies_by_their_bonds": {"H to 1 Co and 1 Si": 13, "H to 1 Si": 5}, "bonds_to_the_slab_Å": {"H–Co": "1.53 to 1.66", "H–Si": "1.51 to 1.87"}, "to_the_nearest_other_copy_Å": "1.81 to 2.64", "mean_bader_charge_e": -0.48, "work_function_eV": 4.86, "largest_move_of_a_slab_atom_Å": 0.18, "the_last_copy_is_bonded": "H to 1 Si", "the_last_copy's_wavenumbers_cm-1": "501 694 1918", "structure_Å": "H 8.89 1.06 1.35; H 8.90 3.77 1.01; H 2.53 2.82 1.36; H 1.75 7.91 1.08; H 4.76 5.30 1.10; H 8.40 6.01 1.23; H 5.01 7.90 1.35; H 6.83 9.78 1.05; H -0.04 3.33 1.00; H 2.54 5.56 0.98; H -1.69 8.11 1.09; H 0.80 0.99 1.05; H 7.47 7.55 1.03; H -0.07 6.08 1.37; H 4.12 0.81 1.02; H 3.23 9.89 1.07; H 6.31 1.51 0.98; H 6.43 4.01 1.36"}}, {"copies": 21, "per_nm²": 17.3, "each_further_copy_eV": {"rev-vdW-DF2": 0.03, "r²SCAN+rVV10": -0.07, "optB88-vdW": 0.08, "RPBE": 0.13, "range": "0.20 eV, of values near zero (0.15 eV without RPBE)", "signs": "differ"}, "mean_of_all_copies_eV": {"rev-vdW-DF2": -0.22, "r²SCAN+rVV10": -0.35, "optB88-vdW": -0.19, "RPBE": -0.11}, "in_rev-vdW-DF2": {"copies_by_their_bonds": {"H to 1 Co and 1 Si": 13, "H to 1 Si": 6, "H to 1 Co": 2}, "bonds_to_the_slab_Å": {"H–Co": "1.49 to 1.68", "H–Si": "1.51 to 1.90"}, "to_the_nearest_other_copy_Å": "1.83 to 2.54", "mean_bader_charge_e": -0.44, "work_function_eV": 4.72, "largest_move_of_a_slab_atom_Å": 0.18, "the_last_copy_is_bonded": "H to 1 Si", "the_last_copy's_wavenumbers_cm-1": "574 593 1952", "structure_Å": "H 6.16 8.09 1.30; H 3.82 2.03 1.03; H 7.96 6.09 1.04; H 3.53 8.28 1.23; H 1.30 6.58 1.37; H 1.37 2.63 1.30; H 6.21 1.52 1.05; H 8.76 3.86 1.03; H -2.78 7.92 1.42; H 3.36 10.09 1.01; H 1.26 9.21 1.06; H -0.41 4.63 1.04; H 6.80 10.09 1.08; H 8.74 1.07 1.31; H -1.20 6.86 1.04; H 0.77 0.61 1.08; H -1.03 2.80 1.40; H -1.16 9.68 1.31; H 4.58 6.25 1.00; H 2.99 4.38 0.99; H 6.25 4.15 1.35"}}, {"copies": 24, "per_nm²": 19.8, "each_further_copy_eV": {"rev-vdW-DF2": 0.38, "r²SCAN+rVV10": 0.32, "optB88-vdW": 0.43, "RPBE": 0.5, "range": "0.18 eV, 44% of their mean size (0.11 eV without RPBE)", "signs": "agree"}, "mean_of_all_copies_eV": {"rev-vdW-DF2": -0.14, "r²SCAN+rVV10": -0.26, "optB88-vdW": -0.11, "RPBE": -0.03}, "in_rev-vdW-DF2": {"copies_by_their_bonds": {"H to 1 Co and 1 Si": 10, "H to 1 Si": 7, "H to 1 Co": 6, "H to 1 Co and 2 Si": 1}, "bonds_to_the_slab_Å": {"H–Co": "1.48 to 1.64", "H–Si": "1.49 to 1.87"}, "to_the_nearest_other_copy_Å": "1.80 to 2.39", "mean_bader_charge_e": -0.41, "work_function_eV": 4.6, "largest_move_of_a_slab_atom_Å": 0.29, "the_last_copy_is_bonded": "H to 1 Si", "the_last_copy's_wavenumbers_cm-1": "613 653 1952", "structure_Å": "H 4.79 7.96 1.39; H 5.94 7.35 -0.36; H 4.25 2.51 1.31; H 7.98 6.13 1.00; H 6.52 8.43 1.43; H 2.52 8.17 1.39; H 1.20 6.34 1.35; H 1.42 2.69 1.30; H 6.27 1.52 1.06; H 8.76 3.89 1.04; H -2.62 7.90 1.40; H 3.25 9.98 1.04; H 4.14 0.70 1.02; H 1.09 9.22 1.02; H -0.42 4.63 1.05; H 6.61 10.77 1.05; H 8.62 1.17 1.30; H -1.15 6.85 1.02; H 0.96 0.56 1.03; H -1.02 2.80 1.42; H -1.15 9.68 1.32; H 4.60 5.81 1.05; H 2.93 4.42 0.97; H 6.30 4.15 1.36"}}, {"copies": 29, "per_nm²": 23.9, "mean_of_all_copies_eV": {"rev-vdW-DF2": 0.0, "r²SCAN+rVV10": -0.1, "optB88-vdW": 0.04, "RPBE": 0.12}, "in_rev-vdW-DF2": {"copies_by_their_bonds": {"H to 1 Co and 1 Si": 14, "H to 1 Si": 8, "H to 1 Co": 5, "H to 1 Co and 2 Si": 2}, "bonds_to_the_slab_Å": {"H–Co": "1.48 to 1.64", "H–Si": "1.49 to 1.90"}, "to_the_nearest_other_copy_Å": "1.69 to 2.30", "copies_under_a_slab_atom": 3, "mean_bader_charge_e": -0.42, "work_function_eV": 4.41, "largest_move_of_a_slab_atom_Å": 1.26, "the_last_copy_is_bonded": "H to 1 Co", "the_last_copy's_wavenumbers_cm-1": "529 625 1987", "structure_Å": "H 6.45 1.54 1.01; H 3.01 4.20 0.98; H 6.64 4.09 1.38; H 5.09 5.28 1.02; H 0.34 0.17 1.44; H -1.27 11.76 1.15; H 1.13 9.24 1.03; H 3.30 9.95 1.04; H 8.51 1.06 1.31; H -1.38 2.71 1.42; H 1.19 6.24 1.39; H -0.52 4.53 1.08; H 8.66 3.89 1.05; H 2.48 8.15 1.42; H 7.98 6.12 0.97; H 6.06 7.50 -0.35; H -1.41 9.48 1.75; H 6.26 10.46 0.82; H -1.18 6.76 1.01; H 4.83 7.98 1.35; H 6.57 8.25 1.48; H 4.47 0.79 1.07; H 1.06 2.64 1.36; H 4.63 2.46 1.38; H -1.65 8.28 -0.53; H 0.32 7.18 -0.60; H 2.13 2.26 -0.28; H 8.74 8.02 1.17; H 3.62 6.01 1.46"}}], "denser_layers": "The search stopped at our limit of 24 copies a nm². The last rows may lie past any real saturation.", "unevenness": "In rev-vdW-DF2 these counts lie above patches of a thinner and a denser layer: 3 (0.15 eV a cell). Either the copies gather into islands, or the denser layer rebuilds the face, or the cell or the search missed a lower arrangement.", "lower_structures": ["In rev-vdW-DF2, with 29 in the cell, a start in which one of the slab's atoms left its site ended 0.58 eV a cell lower, so that layer is at best metastable."], "whether_the_methods_agree_on_further_copies": {"margin_eV": 0.05, "on_each_member's_sign": {"agree": 7, "disagree": 1, "too_close_to_tell": 1}, "on_each_pair's_order": {"agree": 27, "disagree": 0, "too_close_to_tell": 9}}, "doubts": ["Some of these results are doubtful; see the notes after them."], "notes_on_the_results": {"doubts": ["With 29 in the cell, atoms of the slab move by up to 1.3 Å, which the listed structures don't show. So those energies include a lifting of atoms or a rebuilding of the face, which wasn't searched for itself. They can lie several eV a cell above the lowest, so no further copy's energy is listed between such a row and the next."]}, "run_times": ["a search for a fragment's layers with the learned potential PET-MAD (119 atoms): 4,345 s on 16 vCPUs (Intel Xeon).", "anneals by molecular dynamics, and relaxations with a learned potential, and not DFT, 10 runs (91 to 119 atoms): 80 to 158 s each on one shared H100.", "relaxations with a learned potential, and not DFT, 10 runs (91 to 119 atoms): 1 to 2 s each on one shared H100.", "rev-vdW-DF2 relaxation of a slab in our DFT code, 40 runs (90 to 119 atoms): 25 to 392 s each on 16 vCPUs (AMD EPYC, Intel Xeon).", "rev-vdW-DF2 single point on a slab in our DFT code, with a search for lower electronic states, 12 runs (90 to 119 atoms): 28 to 527 s each on 16 vCPUs (AMD EPYC, Intel Xeon).", "r²SCAN+rVV10 single point on a slab in our DFT code, with a search for lower electronic states, 11 runs (90 to 119 atoms): 121 to 362 s each on 16 vCPUs (AMD EPYC, Intel Xeon).", "optB88-vdW single point on a slab in our DFT code, with a search for lower electronic states, 11 runs (90 to 119 atoms): 33 to 229 s each on 16 vCPUs (AMD EPYC, Intel Xeon).", "RPBE single point on a slab in our DFT code, with a search for lower electronic states, 11 runs (90 to 119 atoms): 33 to 129 s each on 16 vCPUs (AMD EPYC, Intel Xeon).", "rev-vdW-DF2 force constants of an adsorbate by finite differences in our DFT code, 10 runs (91 to 119 atoms): 81 to 265 s each on 16 vCPUs (AMD EPYC, Intel Xeon)."]}